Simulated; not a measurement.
{"formula": "TiTa2NbC4", "space_group": "P2/m", "property": "plasma frequency and Fermi velocity", "method": {"name": "r²SCAN", "program": "The DFT code and BoltzTraP2 26.3.1", "known_error": "In our tests on 28 metals, its plasma frequencies missed the measured ones by 13% in the median and were mostly too high, most of all in the magnets Fe and FeSn, at 1.7 and 2.6 times the measured."}, "notes": ["BoltzTraP2 interpolated the bands from 13982 irreducible k-points. The sums over the Fermi surface are at 300 K, without spin–orbit coupling. The plasma frequency is Drude's, unscreened. All electrons are taken to have one mean free path λ, which isn't calculated. Correlations that make electrons heavier are left out."], "values": {"plasma_frequency_eV": 6.57, "rms_fermi_velocity_1e5_m_per_s": 7.7, "resistivity_times_mean_free_path_1e-16_ohm_m2": 9.06, "lowest_plasma_frequency_eV": 6.35, "highest_plasma_frequency_eV": 6.73, "resistivity_times_mean_free_path_along_best_axis_1e-16_ohm_m2": 8.73, "resistivity_times_mean_free_path_along_worst_axis_1e-16_ohm_m2": 9.51}, "structure": {"cell": {"a": 5.431, "b": 3.137, "c": 5.437, "beta": 109.4}, "sites": [["Ti", "1a", 0, 0, 0], ["Ta", "1e", 0.5, 0.5, 0], ["Ta", "1g", 0.5, 0, 0.5], ["Nb", "1f", 0, 0.5, 0.5], ["C", "2m", 0.2513, 0, 0.7537], ["C", "2n", 0.2493, 0.5, 0.2469]], "relaxed_in": "r²SCAN", "starting_structure": "a calculated one from the Alexandria database"}, "ground_state": {"method": "r²SCAN", "program": "dft", "energy_above_hull_meV_per_atom": 10, "magnetic_order": "none"}, "notes_on_the_results": {"notes": ["The plasma frequency is 6.73 eV at 16° from a, 6.62 along b and 6.35 at 16° from the normal to the ab plane, with a root mean square of 6.57. On their own k-mesh, these sums have 0.30 states per eV and atom at the Fermi level.", "The resistivity times λ is 8.73 × 10⁻¹⁶ Ω m² at 15° from a, 9.00 along b and 9.51 at 15° from the normal to the ab plane, with a harmonic mean of 9.06."]}, "run_times": {"this_property": ["r²SCAN single point with band energies, 15 runs (8 atoms, 490 k-points): from 6 s (bands at 320 k-points) to 22 s (bands at 2,331 k-points) on 16 vCPUs (AMD EPYC), summing to 3.5 min.", "BoltzTraP2, band interpolation and Boltzmann transport, 3 runs (8 atoms, 4 bands): from 7 s (241 irreducible k-points) to 20 s (1,743 irreducible k-points) on 4 vCPUs (AMD EPYC), summing to 34 s.", "BoltzTraP2, band interpolation and Boltzmann transport, 2 runs (8 atoms, 4 bands): 50 s (4,862 irreducible k-points) and 15 min (13,982 irreducible k-points) on 32 vCPUs (AMD EPYC).", "Together these used 9.5 vCPU-hours."]}}